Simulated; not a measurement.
{"formula": "Cu3Si", "space_group": "Pm-3n", "property": "Bader charges", "method": {"name": "r²SCAN, with Bader's analysis of the density", "program": "our DFT code", "known_error": "In our tests on over 100 crystals, our DFT code's and VASP's mean charges of an element differed by 0.01 e in the median, and by about 0.3 e at most, in perchlorates, where our DFT code's match a calculation with all the electrons."}, "notes": ["A Bader charge is not an oxidation state: in a salt it's usually smaller, and in an alloy it also counts how the atoms share the space.", "Our own script averages the atoms' charges, and gives any maximum of the density on a bond between two like atoms of a non-metal or metalloid to those atoms.", "Electrons between the atoms, as in an electride, count as an atom's unless the density has a maximum there."], "caution": "The crystal's structure or ground state is in some doubt; see the notes after the results.", "values": {"mean_charges_e": {"Cu": 0.01, "Si": -0.04}, "mean_basin_volumes_Å3": {"Cu": 11.2, "Si": 13.7}}, "structure": {"cell": {"a": 4.552}, "sites": [["Cu", "6c", 0.25, 0, 0.5], ["Si", "2a", 0, 0, 0]], "relaxed_in": "r²SCAN", "starting_structure": "a calculated one from the Alexandria database"}, "ground_state": {"method": "r²SCAN", "program": "our DFT code", "energy_above_hull_meV_per_atom": 73, "magnetic_order": "none"}, "notes_on_the_results": {"notes": ["The remaining notes are on the crystal's structure and ground state.", "Another structure of this formula, one built by analogy in space group Pmmn, lies 60 meV per atom below the crystal."]}, "run_times": {"this_property": ["Our DFT code, r²SCAN single point with Bader charges (8 atoms, 11×11×11 k-mesh): 23 s on 4 vCPUs (Intel Xeon)."]}}